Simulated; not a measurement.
{"formula": "Li3GaAs2", "space_group": "Ibam", "property": "Bader charges", "method": {"name": "r²SCAN, with Bader's analysis of the density", "program": "our DFT code", "known_error": "In our tests on over 100 crystals, our DFT code's and VASP's mean charges of an element differed by 0.01 e in the median, and by about 0.3 e at most, in perchlorates, where our DFT code's match a calculation with all the electrons."}, "notes": ["A Bader charge is not an oxidation state: in a salt it's usually smaller, and in an alloy it also counts how the atoms share the space.", "Our own script averages the atoms' charges, and gives any maximum of the density on a bond between two like atoms of a non-metal or metalloid to those atoms."], "caution": "The crystal's structure or ground state is in some doubt; see the notes after the results.", "values": {"mean_charges_e": {"Li": 0.88, "Ga": 0.52, "As": -1.58}, "mean_basin_volumes_Å3": {"Li": 4.0, "Ga": 16.5, "As": 39.8}}, "structure": {"cell": {"a": 5.407, "b": 12.939, "c": 6.175}, "sites": [["Li", "4a", 0, 0, 0.25], ["Li", "8j", 0.239, 0.1806, 0], ["Ga", "4b", 0.5, 0, 0.25], ["As", "8j", 0.2337, 0.3827, 0]], "relaxed_in": "r²SCAN", "starting_structure": "a calculated one from the Open Quantum Materials Database"}, "ground_state": {"method": "r²SCAN", "program": "our DFT code", "energy_above_hull_meV_per_atom": 59, "magnetic_order": "none"}, "notes_on_the_results": {"notes": ["The remaining notes are on the crystal's structure and ground state.", "The crystal lies 59 meV per atom above another structure of this formula, one from our own calculations in space group I-42d.", "In r²SCAN, a gap as narrow as this crystal's is often half the real one, or less."]}, "run_times": {"this_property": ["Our DFT code, r²SCAN single point with Bader charges (12 atoms, 200 k-points): 33 s on 4 vCPUs (Intel Xeon)."]}}